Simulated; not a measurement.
{"formula": "CaPd2Bi3", "space_group": "Pmc2_1", "property": "optical response and colour of a metal", "method": {"name": "r²SCAN+rVV10", "program": "dft", "known_error": "In our tests on 21 metals, its reflectance near 633 nm missed the measured one by 4 percentage points in the median, but by 19 to 28 in copper, TiN and AuAl₂, and in an earlier test by 38 in VN."}, "notes": ["The spectrum is that of independent particles, without local fields or spin–orbit coupling. The free electrons' damping isn't calculated, but taken as 0.1 eV. The transitions between bands are smeared by 0.1 eV, and their lifetimes, which would smooth peaks and dips, are left out.", "A reflectance is a flat surface's at normal incidence, and the colour is that of its mirror reflection in daylight. They and ε are means over polarisations. The film is free-standing and has that mean ε, and the sunlight is AM1.5G. The sphere is far smaller than the wavelength, and a value for a range is a mean over photon energy.", "The lowest plasmon is taken as the first energy at which ε₁ rises through zero with an ε₂ under 2, or under 5 if that zero is sharp. The strongest peak of energy loss can lie far higher. Over 8 eV ε₁ often grazes zero, so the plasmon can be many eV wide, and another zero could have counted. Its energy hasn't been tested against measurement."], "structure": {"cell": {"a": 4.514, "b": 8.647, "c": 7.414}, "sites": [["Ca", "2a", 0, 0.0644, 0], ["Pd", "2a", 0, 0.3433, 0.2373], ["Pd", "2b", 0.5, 0.1495, 0.713], ["Bi", "2a", 0, 0.3366, 0.6343], ["Bi", "2b", 0.5, 0.1589, 0.3245], ["Bi", "2b", 0.5, 0.3838, 0.9763]], "relaxed_in": "r²SCAN+rVV10", "starting_structure": "a calculated one from the Alexandria database"}, "values": {"unscreened_plasma_energy_of_free_electrons_eV": 3.0, "least_unscreened_plasma_energy_over_polarisations_eV": 2.49, "polarisation_of_plasmon_and_onset": "along a", "lowest_plasmon_eV": 12.24, "interband_onset_eV": null, "reflectance_percent": {"450 nm": 53, "550 nm": 58, "633 nm": 62, "650 nm": 62}, "permittivity_at_633_nm": {"ε1": -6.9, "ε2": 22}, "interband_ε2": {"0.5 eV": 123, "0.75 eV": 60, "1 eV": 38, "1.25 eV": 36, "1.5 eV": 26, "2 eV": 20, "3 eV": 13, "5 eV": 7.3}, "plasmonic_quality_−ε1/ε2_at_633_nm": 0.32, "colour_CIELAB": {"L*": 81, "a*": 0, "b*": 5, "C*": 5}, "sunlight_absorbed_by_an_opaque_piece_percent": 38, "daylight_through_a_10_nm_film_percent": 24, "width_of_hyperbolic_range_eV": 0.0, "absorption_of_a_small_sphere_in_water_um2_per_um3": {"400 to 700 nm": 17, "700 to 1350 nm": 4.6}, "mean_interband_ε2_from_800_to_2500_nm": 50}, "ground_state": {"method": "r²SCAN+rVV10", "program": "dft", "energy_above_hull_meV_per_atom": 60, "magnetic_order": "none"}, "notes_on_the_results": {"notes": ["The free electrons' plasma energy is 3.00 eV (3.5 along a, 2.5 along b and 2.9 along c). The plasmon is given for light polarised along a, where the crystal conducts best. With the transitions between bands, the lowest plasmon lies at 12.24 eV, where that polarisation's ε₁ rises through zero and ε₂, with the free electrons' part, is 1.1.", "For light polarised along a, the ε₂ of the transitions between bands is already over 1 at 0.3 eV, the lowest energy that is looked at, so no onset is given. A clear window, in which it stays under 1 just above the plasmon, is looked for only where the plasmon lies under 5 eV.", "At 633 nm, by axis, ε is −5.9 + 21i along a, −2.1 + 22i along b and −13 + 22i along c. Depending on the polarisation, it reflects 60% along a, 57% along b and 68% along c, a contrast of 11 points.", "The absorption of a small sphere of it in water has no strong, clear peak between 0.5 and 5 eV, but rises to 71 μm² per μm³ by 5 eV. The sphere's plasmon needs ε₁ near −3.5 and a small ε₂.", "From 0.98 eV to 1.84 eV, ε₁ is negative for one polarisation and positive for another, and that is the widest of several such stretches. But to count as hyperbolic it has to be larger in size than ε₂ in both, and no such range is 0.05 eV wide. Within that stretch it comes nearest at 1.08 eV, where ε is −2.4 + 40i along a, 3.8 + 32i along b and −16 + 47i along c."]}, "run_times": {"this_property": ["r²SCAN+rVV10 single point with independent-particle optics (12 atoms, 224 k-points, 112-point k-mesh for the optics, 203 bands, k·p interpolation between the k-points): 66 s on 16 vCPUs (AMD EPYC)."]}}